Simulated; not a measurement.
{"formula": "LiAgTeCl6", "space_group": "P-31c", "property": "Bader charges", "method": {"name": "r²SCAN+rVV10, with Bader's analysis of the density", "program": "our DFT code", "known_error": "In our tests on over 100 crystals, our DFT code's and VASP's mean charges of an element differed by 0.01 e in the median, and by about 0.3 e at most, in perchlorates, where our DFT code's match a calculation with all the electrons."}, "notes": ["A Bader charge is not an oxidation state: in a salt it's usually smaller, and in an alloy it also counts how the atoms share the space.", "Our own script averages the atoms' charges, and gives any maximum of the density on a bond between two like atoms of a non-metal or metalloid to those atoms.", "The values leave out spin–orbit coupling.", "The remaining notes are on the crystal's structure and ground state.", "r²SCAN+rVV10 puts Cu's and Ag's filled d levels too high, so such a compound's gap is typically 1 to 2 eV too narrow, and can close.", "With spin–orbit coupling a gap in r²SCAN+rVV10 is usually too narrow, so it needn't be nearer the real one than the gap without."], "structure": {"cell": {"a": 6.435, "c": 11.926}, "sites": [["Li", "2c", "1/3", "2/3", 0.25], ["Ag", "2b", 0, 0, 0], ["Te", "2d", "2/3", "1/3", 0.25], ["Cl", "12i", -0.0023, 0.348, 0.628]], "relaxed_in": "r²SCAN+rVV10", "starting_structure": "a calculated one from the Alexandria database"}, "values": {"mean_charges_e": {"Li": 0.91, "Ag": 0.68, "Te": 1.82, "Cl": -0.57}, "mean_basin_volumes_Å3": {"Li": 3.6, "Ag": 19.1, "Te": 17.3, "Cl": 28.9}}, "ground_state": {"method": "r²SCAN+rVV10", "program": "our DFT code", "energy_above_hull_meV_per_atom": 13, "magnetic_order": "none"}, "run_times": {"this_property": ["Our DFT code, r²SCAN+rVV10 single point with Bader charges (18 atoms, 144 k-points): 14 s on 16 vCPUs (Intel Xeon)."]}}